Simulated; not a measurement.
{"series": "The slip by 1/6[1 1 -2] on (1 1 1) in fcc Ni, by biaxial strain", "what_changes": "the biaxial strain", "about": "These values are gathered from the members' own records, and the series may have further members that aren't given here. A pair of members is compared in the methods that have both. The methods disagree on it if two put it in opposite orders, each by more than any stated margin, and it's otherwise too close to tell if one is within that margin. Signs are counted likewise. A percentage is null where the mean size is within the margin. Agreement between methods doesn't show that they're right.", "quantities": [{"quantity": "the highest energy on the straight path, in mJ/m²", "methods_and_checks": [{"for": ["−2% of biaxial strain", "+2% of biaxial strain"], "about": "The strain lies in the fault's plane, and the crystal is free along the normal. The energy of slip hasn't been checked against measurements. The effect of strain or of carriers hasn't been checked against measurements."}, {"for": ["none"], "about": "The energy of slip hasn't been checked against measurements."}], "members": [{"member": "−2% of biaxial strain"}, {"member": "none"}, {"member": "+2% of biaxial strain"}]}]}